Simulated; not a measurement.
{"formula": "Cu2NpCl6", "space_group": "P2_1/c", "property": "orbital make-up of the electronic states", "method": {"name": "r²SCAN+U+rVV10 (U = 3 eV on Cu), with Löwdin's projections of the states", "program": "our DFT code", "known_error": "In our tests on eleven compounds of Cr to Ni, VASP's U, which acts on other orbitals than our DFT code's, gave the d states 1 to 9 points more of the valence edge, in one made the lowest empty state another band's, and moved the d states' centre up by up to 0.4 eV and the anion's p down by up to 0.6 in the five where those were compared, while another choice of orbitals often changes a share by 10 to 60% of itself."}, "notes": ["Our DFT code projects the states on free atoms' orbitals, made orthogonal by Löwdin's method, and our own script averages over energy, so counts and shares are approximate.", "A shell's centre is the mean energy of the middle 80% of its filled states, over all its element's atoms, and its marks are the means around their 10% and 90% points. Its count includes its share of the bonds, so a formally empty shell has one too.", "Energies are from the valence-band top, and states are counted down to −12 eV, or −17 for Np 6d and Cl 3p. A shell may have gaps between its marks, so its centre is a mean and needn't be a level. Weight in a distant band can pull a mark far out, and the centre too.", "The U lowers the filled states of the shell that it acts on and raises the empty ones, so these figures depend on its size.", "In reality the 5f states of Np are much changed by spin–orbit coupling and by correlation, which are left out, so their figures are only a rough guide.", "The shares of the highest filled and the lowest empty state are means over any states that are degenerate with them. Those within 0.3 eV can differ, since a flatter band nearby can outweigh that state.", "The rest of the states lies in shells that aren't named, such as most elements' outer s, or in no orbital, as between the atoms. Most metals' empty p shells aren't projected on, so their neighbours' counts and shares take in part of that weight.", "The d shell of Np is wide enough to take in part of the neighbours' states, so its weight in the filled states can be too high.", "The remaining notes are on the crystal's structure and ground state.", "A partly filled 5f shell has several states in r²SCAN, and a calculation can end in one that is up to 0.1 eV per atom above the lowest, with another gap and another ranking of the magnetic orders.", "The ground state's moments on neptunium are the spins alone, without the orbital moments that spin–orbit coupling brings. The real moments on neptunium, and their order, may be quite different, or they may vanish.", "r²SCAN puts the filled 5f levels of neptunium too high and the empty ones too low, so the real gap may be much wider than r²SCAN's, as it was by 1.5 to 2 eV in our tests of three dioxides.", "r²SCAN+U+rVV10 can choose the wrong magnetic order, or give one to a crystal that really has none."], "caution": "The crystal's structure or ground state is in some doubt; see the notes after the results.", "values": {"filled_shells": {"Cu 3d": {"electrons_per_atom": 9.8, "centre_eV": -1.35, "lower_mark_eV": -3.6, "upper_mark_eV": -0.4}, "Np 6d": {"electrons_per_atom": 2.1, "centre_eV": null, "lower_mark_eV": null, "upper_mark_eV": -1.5}, "Np 5f": {"electrons_per_atom": 3.9, "centre_eV": -0.9, "lower_mark_eV": -2.8, "upper_mark_eV": -0.2}, "Cl 3p": {"electrons_per_atom": 5.4, "centre_eV": -3.08, "lower_mark_eV": -4.5, "upper_mark_eV": -0.9}}, "shares_within_0.3_eV_of_the_valence_band_top_percent": {"Cu 3d": 45, "Cl 3p": 32, "Np 5f": 21, "the rest": 1}, "shares_within_0.3_eV_of_the_conduction_band_bottom_percent": {"Np 5f": 86, "Cl 3p": 11, "Cu 3d": 2, "the rest": 1}, "shares_of_the_highest_filled_state_percent": {"Cu 3d": 38, "Np 5f": 31, "Cl 3p": 30, "the rest": 1}, "shares_of_the_lowest_empty_state_percent": {"Np 5f": 85, "Cl 3p": 11, "Cu 3d": 2, "the rest": 2}, "other_spins_edge_below_the_valence_band_top_eV": 0.19, "other_spins_edge_above_the_conduction_band_bottom_eV": 0.55, "top_and_bottom_have_opposite_spins": false}, "structure": {"cell": {"a": 6.169, "b": 6.278, "c": 12.545, "beta": 117.01}, "sites": [["Cu", "4e", 0.4357, 0.1635, 0.8415], ["Np", "2a", 0, 0, 0], ["Cl", "4e", 0.0574, 0.1775, 0.8264], ["Cl", "4e", 0.2579, 0.6717, 0.0002], ["Cl", "4e", 0.4115, 0.1745, 0.1633]], "relaxed_in": "r²SCAN+U+rVV10 (U = 3 eV on Cu)", "starting_structure": "a calculated one from the Alexandria database"}, "ground_state": {"method": "r²SCAN+U+rVV10", "program": "our DFT code", "energy_above_hull_meV_per_atom": 0, "magnetic_order": "ferromagnetic", "kind_of_order_is_decided_in_this_method": false}, "notes_on_the_results": {"notes": ["Part of Np 6d lies far down, among the s bands, which pull its lower mark down to −15.3 eV, and can pull its centre too, which comes out at −5.69 eV, so neither is given as a value.", "The remaining notes are on the crystal's structure and ground state.", "The crystal's relaxation moved far from the starting structure.", "The crystal's strongest bonds, judged by their lengths, formed chains before its relaxation, and now form a three-dimensional network.", "The magnetic order is undecided, since the lowest states are too close to rank with confidence.", "The gap depends on the order: in r²SCAN+U+rVV10 and on the same k-points, another state, with opposed spins and no net moment, has a gap that is 0.15 eV wider."]}, "run_times": {"this_property": ["Our DFT code, r²SCAN+U+rVV10 single point with density of states (18 atoms, 48 k-points, 405-point k-mesh for the density of states, spin-polarised): 91 s on 16 vCPUs (AMD EPYC)."]}}